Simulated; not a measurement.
{"formula": "K2VTe3O12", "space_group": "R-3m", "property": "magnetic ordering temperature, exchange couplings and magnons", "method": {"name": "r²SCAN fit to collinear orders' energies, with a classical Monte Carlo", "program": "The DFT code and UppASD 6.0.2", "known_error": "On insulators in our tests, it came within a quarter of the measured ordering temperature for 8 of 17, and was mostly too high."}, "notes": ["These values belong to the calculated collinear order, which may well not be the real one, and another order would have others.", "The couplings are from the energies of collinear orders, with the relaxed crystal held. 6 runs were made, in cells of up to 36 atoms. The k-meshes have 32 to 36 points.", "The Curie–Weiss temperature is much rougher than an ordering temperature, and can have the wrong sign where couplings compete.", "A coupling's neighbours are the number of such pairs that an atom of its first site has, on average.", "With the same couplings, quantum spins S would have mean-field and Curie–Weiss temperatures (S + 1)/S times as large as these classical ones.", "The values leave out spin–orbit coupling.", "The remaining notes are on the crystal's structure and ground state.", "r²SCAN can choose the wrong magnetic order, or give one to a crystal that really has none."], "caution": "Some of these results are doubtful; see the notes after them.", "structure": {"cell": {"a": 7.168, "c": 17.091}, "sites": [["K", "6c", 0, 0, 0.3661], ["V", "3a", 0, 0, 0], ["Te", "9d", 0.5, 0, 0.5], ["O", "18h", 0.1292, 0.8708, 0.9397], ["O", "18h", 0.1316, 0.8684, 0.1938]], "relaxed_in": "r²SCAN", "starting_structure": "a calculated one from the Alexandria database"}, "values": {"neel_temperature_K": null, "mean_field_temperature_K": null, "curie_weiss_temperature_K": -11, "model_keeps_the_order": null, "magnon_bandwidth_meV": null, "mean_spins_with_what_they_induce_μB": {"V": 1.0}, "chief_couplings": [{"pair": "V–V", "distance_Å": 7.04, "neighbours": 6, "spins": "opposed", "J_meV": -0.31}, {"pair": "V–V", "distance_Å": 7.17, "neighbours": 6, "spins": "parallel", "J_meV": -0.14}]}, "ground_state": {"method": "r²SCAN", "program": "dft", "energy_above_hull_meV_per_atom": 2, "magnetic_order": "antiferromagnetic"}, "notes_on_the_results": {"notes": ["They are fitted to E = −Σ J e·e over pairs of unit vectors, so a positive J favours parallel spins. There are 2 couplings, out to 7.2 Å, which take in those of longer bonds. The fit misses the energies by 0.03 meV per spin, where those energies span 1.9 meV per spin. So large a misfit could hide weak couplings that matter, so the results are rough.", "All of one atom's couplings add up to: V +1.02 meV. In such a sum each counts as positive where it favours this order. In the model, parallel spins lie 1.9 meV per spin above this order, with the structure held.", "Cooled in UppASD, the model ends in a spiral or canted state, 0.05 meV per spin below this order. That gain is 8.7% of the cooled state's energy. In that state the V–V pairs at 7.04 Å that are opposed in this order have a mean cosine of −0.74, and the V–V pairs at 7.17 Å that are parallel in this order have a mean cosine of +0.33. The gain is under twice what the fit misses its own energies by, so it doesn't show which state is really lower.", "In a classical Monte Carlo (UppASD) the cooled state orders at 1.5 K, against 4.3 K in mean field. Since that state isn't the collinear order that was calculated, neither of its temperatures is given as a value. In one direction its order has next to no stiffness, since its layers or chains are hardly coupled or since couplings cancel, and a lone layer or chain of such spins never quite orders. So the Monte Carlo's figure is only an estimate: the temperature at which the order spreads across the finite sample that was simulated, or across one of its layers. Whether and where the real crystal orders would depend on its anisotropy and on quantum fluctuations, which are left out.", "The remaining notes are on the crystal's structure and ground state.", "The spins lie 7.0 Å or more apart and hardly couple, so they would be paramagnetic at all but the lowest temperatures.", "Without a U, the gap in r²SCAN of a compound with moments on an open d shell can be several times too narrow."]}, "run_times": {"this_property": ["r²SCAN single point, 6 runs (36 atoms, spin-polarised): from 7 s to 22 s (both of those: 32 k-points) on 16 vCPUs, summing to 86 s.", "UppASD, classical Heisenberg Monte Carlo temperature scan with the model's ground state (2 spins and 12 couplings per cell, supercells of some thousands of spins): 19 s on 16 vCPUs (Intel Xeon).", "Together these used 28 vCPU-minutes."]}}